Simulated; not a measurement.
{"formula": "KAlVF6", "space_group": "Imma", "property": "band gap", "method": {"name": "HSE06, without phonons or spin–orbit coupling", "program": "dft", "known_error": "In our tests on 44 magnetic insulators of 3d metals, HSE06 missed the measured gap, mostly an edge of absorption, by 0.7 eV on average, and was usually too wide."}, "notes": ["Excitations within a partly filled d shell can absorb light far below this gap.", "Coordinates of k are in the reciprocal axes of the conventional cell.", "The remaining notes are on the crystal's structure and ground state.", "r²SCAN+U can choose the wrong magnetic order, or give one to a crystal that really has none."], "values": {"band_gap_eV": 3.53, "gap_type": "indirect, but nearly direct", "valence_top_at": "zone-boundary point k = (0, 0.5, 0.5)", "conduction_bottom_at": "Γ", "least_direct_gap_eV": 3.54, "least_direct_gap_at": "Γ", "sizes_of_the_largest_moments_within_atomic_spheres_μB": {"V": 2.26}}, "structure": {"cell": {"a": 7.093, "b": 7.11, "c": 9.947}, "sites": [["K", "4e", 0, 0.25, 0.6211], ["Al", "4c", 0.25, 0.25, 0.25], ["V", "4a", 0, 0, 0], ["F", "4e", 0, 0.25, 0.2793], ["F", "4e", 0, 0.25, 0.8949], ["F", "16j", 0.2277, 0.0714, 0.1239]], "relaxed_in": "r²SCAN+U (U = 1 eV on V)", "starting_structure": "a calculated one from the Alexandria database"}, "ground_state": {"method": "r²SCAN+U", "program": "dft", "energy_above_hull_meV_per_atom": 7, "band_gap_eV": 2.59, "magnetic_order": "antiferromagnetic"}, "run_times": {"this_property": ["HSE06 single point with band energies (18 atoms, 3×3×3 k-mesh, bands at 4 k-points, spin-polarised): 42 s on 16 vCPUs (Intel Xeon)."]}}